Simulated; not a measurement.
{"formula": "RuBi4I2", "space_group": "I4/m", "property": "Seebeck coefficient against doping and temperature", "of": {"carriers": "holes"}, "method": {"name": "Boltzmann equation at a constant relaxation time, on HSE06's bands with spin–orbit coupling, as our own script fitted them to its levels and r²SCAN's", "program": "The DFT code and BoltzTraP2 26.3.1", "known_error": "In our tests on 16 doped crystals with gaps under 1 eV in r²SCAN, it missed 66 measured coefficients by 20 μV/K in the median, and nine in ten by under 70. Our checks add no k-points between the lines that a note describes, so a value can occasionally be off by several times what they show, above all where many bands cross near an edge, as in a supercell."}, "notes": ["Each mass is that of one parabolic band with as many holes and the same conductivity or Seebeck coefficient. Those are of the holes alone, and count the undoped crystal's own among them.", "The values without an axis are for grains of all orientations side by side.", "While one sign of carrier conducts, the coefficient depends on how the relaxation time changes with energy, and not on its length. The second set of values has scattering in proportion to the density of states, which in doped crystals missed measurements by more, nearly always falling short, and sometimes had the wrong sign.", "The highest power factor is sought among the dopings of 10¹⁷ to 10²¹ per cm³ that give the coefficient the carriers' own sign, and leave the Fermi level within 0.5 eV of the gap.", "Doping only moves the Fermi level in the static crystal's bands, which is crude at 10²¹ per cm³. Phonon drag and polarons are left out, and whether the crystal can be so doped or so heated isn't calculated."], "caution": "Some of these results are doubtful; see the notes after them.", "structure": {"cell": {"a": 11.89, "c": 6.785}, "sites": [["Ru", "4e", 0, 0, 0.2098], ["Bi", "8h", 0.0923, 0.177, 0], ["Bi", "8h", 0.3334, 0.4349, 0], ["I", "8h", 0.1066, 0.6446, 0]], "relaxed_in": "r²SCAN+rVV10", "starting_structure": "a calculated one from the Materials Project"}, "values": {"net_doping_per_cm3": [1e+18, 1e+19, 1e+20, 1e+21], "seebeck_coefficient_microvolt_per_K": {"300 K": [697, 498, 300, 94], "600 K": [671, 529, 330, 122], "900 K": [-307, 298, 350, 150]}, "seebeck_coefficient_with_scattering_by_density_of_states_microvolt_per_K": {"300 K": [704, 506, 310, 117], "600 K": [374, 540, 345, 138], "900 K": [-475, -136, 347, 160]}, "seebeck_coefficient_by_axis_microvolt_per_K": {"a": {"300 K": [712, 514, 315, 105], "600 K": [676, 536, 337, 126], "900 K": [-318, 289, 349, 146]}, "c": {"300 K": [676, 478, 279, 75], "600 K": [663, 517, 319, 115], "900 K": [-286, 312, 351, 158]}}, "conductivity_over_relaxation_time_1e18_per_ohm_m_s": {"300 K": [0.011, 0.11, 1.1, 9.2], "600 K": [0.0086, 0.083, 0.81, 6.9], "900 K": [0.08, 0.085, 0.64, 5.6]}, "conductivity_over_relaxation_time_by_axis_1e18_per_ohm_m_s": {"a": {"300 K": [0.0097, 0.097, 0.96, 8.8], "600 K": [0.0081, 0.077, 0.77, 6.8], "900 K": [0.079, 0.082, 0.62, 5.4]}, "c": {"300 K": [0.015, 0.14, 1.4, 10], "600 K": [0.0096, 0.093, 0.9, 7.2], "900 K": [0.083, 0.092, 0.7, 5.9]}}, "undoped_seebeck_coefficient_microvolt_per_K": {"600 K": -482, "900 K": -375}, "undoped_seebeck_coefficient_with_scattering_by_density_of_states_microvolt_per_K": {"600 K": -686, "900 K": -479}, "undoped_seebeck_coefficient_by_axis_microvolt_per_K": {"a": {"600 K": -495, "900 K": -384}, "c": {"600 K": -460, "900 K": -357}}, "undoped_conductivity_over_relaxation_time_1e18_per_ohm_m_s": {"600 K": 0.0038, "900 K": 0.091}, "undoped_conductivity_over_relaxation_time_by_axis_1e18_per_ohm_m_s": {"a": {"600 K": 0.0037, "900 K": 0.089}, "c": {"600 K": 0.0041, "900 K": 0.093}}, "undoped_carriers_of_each_sign_per_cm3": {"600 K": 9e+16, "900 K": 2.4e+18}, "fermi_level_below_the_valence_band_top_eV": {"300 K": [-0.16, -0.1, -0.04, 0.04], "600 K": [-0.36, -0.24, -0.12, 0.02], "900 K": [-0.49, -0.39, -0.21, -0.01]}, "conductivity_mass_in_electron_masses": {"300 K": [2.5, 2.5, 2.5, 3.1], "600 K": [3.4, 3.4, 3.5, 4.1], "900 K": [4.3, 4.3, 4.4, 5.1]}, "seebeck_mass_in_electron_masses": {"300 K": [4.8, 4.8, 4.7, 3.3], "600 K": [3.1, 3.1, 3.0, 2.3], "900 K": [2.4, 2.4, 2.4, 2.0]}, "highest_power_factor_over_relaxation_time_1e10_W_per_m_K2_s": {"300 K": 13, "600 K": 13, "900 K": 14}, "doping_at_that_power_factor_per_cm3": {"300 K": 4e+20, "600 K": 4e+20, "900 K": 6e+20}, "seebeck_coefficient_at_that_power_factor_microvolt_per_K": {"300 K": 189, "600 K": 198, "900 K": 195}, "gap_of_these_bands_eV": 0.83}, "ground_state": {"method": "r²SCAN+rVV10", "program": "dft", "energy_above_hull_meV_per_atom": 0, "magnetic_order": "none"}, "notes_on_the_results": {"notes": ["The bands are r²SCAN's, corrected by a fit to HSE06's own levels at 48 k-points. Near the edges the fit misses a point that is left out of it by about 8 meV, on average.", "The bands have a gap of 0.83 eV, against a gap of 0.61 eV in r²SCAN with spin–orbit coupling.", "Within 0.3 eV of their top, the valence bands have maxima at a point near k = (0, 0, 0.43) (2 valleys), at a point near k = (0.25, 0.07, 0.18) (2 valleys, 0.01 eV lower), at a point near k = (0.02, 0, 0.58) (2 valleys, 0.24 eV lower) and at a point near k = (0.48, 0.5, 0.25) (4 valleys, 0.26 eV lower). Here k is in the reciprocal axes of the conventional cell. Valleys with a barrier of under 15 meV between them count as one. Where two bands cross, the interpolation can make the crossing look like a valley.", "The sums count the calculated bands' states within 1.2 eV of the band edges, with BoltzTraP2's limit on the Fermi function's argument (fd._FD_XMAX) set to 60. For the second set, our script finds the mean squared velocity at each energy in bins of 0.005 meV, on up to eight randomly shifted k-meshes.", "BoltzTraP2 interpolated the bands from 419 k-points that symmetry leaves distinct, and misses further points near the edges by about 1 meV. The crystal's lattice planes lie up to 8.4 Å apart, so each k-point near a band edge was put on a line of 16 across the zone, at right angles to those planes. As a check, the sums were repeated with lines of half as many, with other random shifts. That changes the given tables of Seebeck coefficients and conductivities by 2% or less, with a coefficient's size taken as at least 86 μV/K and at most 500.", "The undoped crystal's own electrons and holes change the coefficient by 10 μV/K or more up to 10¹⁸ per cm³ at 600 K and up to 10¹⁹ at 900 K, and the second set's often at heavier doping and lower temperature too. Those values, of which some even have their sign reversed, hang on the gap, and on giving electrons and holes the same relaxation time.", "The undoped values hang on the gap, and the coefficient above all on the assumption that electrons and holes have the same relaxation time. At 600 K they hold only for a perfect crystal, since a real one's defects can outnumber so few carriers. At 300 K so few carriers cross the gap that they aren't given.", "The remaining notes are on the crystal's structure and ground state.", "Spin–orbit coupling narrows the gap in r²SCAN+rVV10 little, if at all. In our tests on such compounds of Pb, Bi or Po, that gap was typically 20 to 30% narrower than HSE06's, which may itself be too wide."]}, "run_times": {"this_property": ["r²SCAN single point, 2 runs (14 atoms): 12 s (24 k-points) and 21 s (96 k-points) on 4 vCPUs (AMD EPYC).", "r²SCAN single point with band energies (14 atoms, 45 k-points, bands at 42 k-points): 12 s on 16 vCPUs (AMD EPYC).", "r²SCAN single point with band energies (14 atoms, 45 k-points, bands at 19 k-points): 20 s on 4 vCPUs (AMD EPYC).", "r²SCAN+SOC single point with band energies, 8 runs (14 atoms, 45 k-points): from 37 s (bands at 13 k-points) to 1.9 min (bands at 57 k-points) on 16 vCPUs (Intel Xeon), summing to 9.6 min.", "Gaussian-process model of a hybrid's correction to the bands, 4 runs: 2 s each on 4 vCPUs (AMD EPYC), summing to 8 s.", "HSE06+SOC single point with band energies, 7 runs (14 atoms, 3×3×3 k-mesh, bands at 6 k-points, light settings): 5.2 to 7.3 min each on 16 vCPUs (Intel Xeon), summing to 46 min.", "r²SCAN+SOC single point with band energies, 4 runs (14 atoms, 45 k-points): from 63 s (bands at 58 k-points) to 3.9 min (bands at 57 k-points) on 16 vCPUs (Intel Xeon), summing to 10 min.", "BoltzTraP2, band interpolation and Boltzmann transport, 2 runs (14 atoms, 10 bands): 12 s (419 irreducible k-points) and 12 s (271 irreducible k-points) on 4 vCPUs (AMD EPYC).", "BoltzTraP2, band interpolation and search for valleys (14 atoms, 10 bands, 195 irreducible k-points): 4 s on 4 vCPUs (AMD EPYC).", "Together these used 18 vCPU-hours."]}}